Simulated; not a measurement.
{"formula": "Mg2NiRh5B2", "space_group": "P4/mbm", "property": "dilute substitutional solute", "of": {"solute": "Cu"}, "method": {"name": "r²SCAN supercell, relaxed in a fixed cell and corrected for its strain", "program": "dft", "known_error": "In pure non-magnetic metals, plain r²SCAN missed 22 measured heats of solution by 0.13 eV on average and up to 0.5, 32 changes of volume by 0.6 Å³ and up to 3.8, with transition metals' the worst, and 18 bindings with a vacancy by 0.07 eV and up to 0.2, and all three heats at saturation were 0.3 to 0.7 eV too high; no compound was checked; no magnet was checked in this functional."}, "notes": ["An element's sites are numbered in the order in which the structure lists them.", "The remaining notes are on the crystal's structure and ground state.", "r²SCAN can give a metal moments that are too large, or that the real one lacks, and can choose the wrong order."], "values": {"replaces": "Ni", "heat_of_solution_from_its_element_eV": -0.53, "chemical_potential_of_the_replaced_atom_for_that_heat_from_its_element_eV": -0.33, "heat_of_solution_at_saturation_eV": 0.05, "change_of_volume_Å3_per_solute_atom": 1.3}, "structure": {"cell": {"a": 9.284, "c": 2.889}, "sites": [["Mg", "4g", 0.1763, 0.6763, 0], ["Ni", "2a", 0, 0, 0], ["Rh", "2c", 0, 0.5, 0.5], ["Rh", "8j", 0.0708, 0.2142, 0.5], ["B", "4g", 0.3728, 0.8728, 0]], "relaxed_in": "r²SCAN", "starting_structure": "a calculated one from the Materials Cloud three-dimensional crystals database, as copied in the data set Massive Atomic Diversity"}, "ground_state": {"method": "r²SCAN", "program": "dft", "energy_above_hull_meV_per_atom": 0, "magnetic_order": "ferromagnetic"}, "notes_on_the_results": {"notes": ["One atom of Cu took the place of one of Ni or Mg or Rh or B in a ferromagnetic supercell of 80 atoms that repeats every 10.9 Å, and the atoms were relaxed in the fixed cell. Each of five unlike sites was calculated.", "Its heat of solution on Ni is −0.53 eV, counted from fcc Cu (space group Fm-3m), so dissolving it gives off heat. That is for the growth of the host that favours the solute most, with a chemical potential, counted from the element at 0 K, of −0.33 eV for Ni, in equilibrium with elemental Rh, solid Mg₂Rh₅B₃ (structure by analogy) and solid Mg₃Rh₅B₂ from the Materials Project. The heat would be 0.27 eV on Mg, 0.54 eV on Rh2, 0.92 eV on Rh1 and 1.82 eV on B, in the growth that favours each. So those differences needn't be site preferences. The Cu prefers the site of Ni to that of Mg by 0.96 eV where the host is grown poorest in Ni, the site of Ni to that of Mg by 0.48 eV where it is poorest in Mg, the site of Ni to that of Rh2 by 0.83 eV where it is poorest in Rh, and the site of Ni to that of Rh2 by 0.96 eV where it is poorest in B. At saturation the heat on Ni is 0.05 eV, with chemical potentials, counted from the elements at 0 K, of −0.58 eV for Cu and −0.33 eV for Ni, in equilibrium with solid Mg₂Rh₅CuB₂ from Alexandria. That heat depends on how stable solid Mg₂Rh₅CuB₂ really is, for which only a predicted structure was used. The higher the heat at saturation, the less dissolves.", "With the Cu on Ni, relaxing moves the nearest atoms: 8 Rh by 0.01 Å outwards; 2 Ni by 0.01 Å outwards. The Cu stays on the site, and as nearest neighbours has 8 Rh at 2.55 Å and 2 Ni at 2.89 Å. By the cell's stress and the host's bulk modulus, each atom of Cu would swell the crystal by 1.3 Å³, or 10% of a mean atom's volume. The Cu has next to no moment. It changes the crystal's net moment by −1.66 μB.", "On Mg the Cu would change the volume by −2.8 Å³, and has 3 B at 2.49 to 2.90 Å, 10 Rh at 2.73 to 2.89 Å and 2 Mg at 2.82 Å. On Rh2 it would change the volume by −0.1 Å³, and has 2 B at 2.19 Å and 2 Ni at 2.48 Å. On Rh1 it would change the volume by +0.3 Å³, and has 4 B at 2.23 Å and 4 Rh at 2.65 Å. On B it would change the volume by +10.2 Å³, and has 6 Rh at 2.35 to 2.39 Å and 3 Mg at 2.52 to 2.82 Å.", "No site between the atoms was calculated. Each cell was relaxed again after the Cu had been pushed 0.3 Å off its place, so that no symmetry could hold it. That lowered the cell's energy by 0.02 eV for the lone Cu on Ni, 0.03 eV for the lone Cu on Rh2 and 0.04 eV for the lone Cu on Rh1, and the results above are for those forms. A lower form may still have been missed. Zero-point motion and the entropy of vibrations are left out."]}, "run_times": {"this_property": ["Choice of a supercell: 2 s on 16 vCPUs (Intel Xeon).", "r²SCAN single point, 24 runs (spin-polarised): from 32 s (20 atoms, 768 k-points) to 14 min (80 atoms, 192 k-points) on 16 vCPUs (AMD EPYC), summing to 1.8 h.", "r²SCAN single point, 3 runs (80 atoms, 192 k-points, spin-polarised): 21 to 37 min each on 32 vCPUs (Intel Xeon), summing to 87 min.", "r²SCAN relaxation in a fixed cell, 18 runs (80 atoms, 3×3×3 k-mesh, spin-polarised): from 69 s (4 steps) to 20 min (6 steps) on 16 vCPUs (AMD EPYC), summing to 1.9 h.", "Together these used 106 vCPU-hours.", "Its runs, timed or not, include those on the perfect crystal, but not any shared ones behind its elements' energies and its competing phases."]}}